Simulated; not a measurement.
{"formula": "BaSrMgTe3", "space_group": "Pnma", "property": "lattice thermal conductivity", "of": {"temperature_K": 600}, "method": {"name": "the phonons' Boltzmann equation with three-phonon, four-phonon and isotope scattering, and wave-like tunnelling between branches, on forces from r²SCAN+rVV10", "program": "The DFT code, phono3py 4.13 and FourPhonon 1.3, with our own scripts for the force constants", "known_error": "In our test of r²SCAN near 300 K on 7 crystals with such strongly damped phonons, it was typically a factor of 1.4 from the measured value, and mostly too low."}, "notes": ["Ba and Sr are ordered here on sites with like surroundings, over which a real sample may mix them at random. The conductivity is the ordered model's. Scattering by disorder is left out, so the disordered alloy's may be several times lower, above all where it mixes unlike masses.", "The conductivity is a mean over directions, for the perfect lattice as it is at 0 K, whether or not that survives to this temperature.", "The force constants were fitted to the forces in 58 randomly displaced supercells, with Born charges found by perturbation theory with r²SCAN.", "The strongest bonds set the cubic forces' share, which says little of a loosely held atom.", "The carriers' medians are weighted by the heat that each mode carries, and that of the free path needn't be the product of the other two. These medians follow whichever modes still carry the heat, so more scattering can raise them.", "Branches are counted from the lowest at each wavevector.", "The phonons' mesh has 273 wavevectors, and a listed mode's share of the heat is that of all its equivalent wavevectors together. The modes nearest Γ also stand for the longer waves that the mesh misses, so their shares, and those of the lowest frequencies, depend on the mesh. The four-phonon rates are sampled at random, so the lifetime and share of a mode that is scattered mostly that way can be far off.", "Tunnelling between branches is in the conductivity, and is left out of the shares of the heat and of the medians.", "An element's sites are numbered in the order in which the structure lists them.", "Wavevectors q are in the reciprocal axes of the conventional cell.", "The values leave out spin–orbit coupling.", "The remaining notes are on the crystal's structure and ground state.", "The gap in r²SCAN+rVV10 is typically 20 to 30% too narrow, by our tests.", "With spin–orbit coupling a gap in r²SCAN+rVV10 is usually too narrow, so it needn't be nearer the real one than the gap without."], "caution": "Some of these results are doubtful; see the notes after them.", "structure": {"cell": {"a": 9.724, "b": 4.729, "c": 18.441}, "sites": [["Ba", "4c", 0.0744, 0.25, 0.2089], ["Sr", "4c", 0.2477, 0.25, 0.9597], ["Mg", "4c", 0.1257, 0.25, 0.6328], ["Te", "4c", 0.0128, 0.25, 0.4044], ["Te", "4c", 0.192, 0.25, 0.7793], ["Te", "4c", 0.3783, 0.25, 0.5646]], "relaxed_in": "r²SCAN+rVV10", "starting_structure": "a calculated one from the Open Quantum Materials Database"}, "values": {"conductivity_W_per_m_K": 0.57, "conductivity_by_axis_W_per_m_K": {"a": 0.48, "b": 0.78, "c": 0.46}, "isotopically_pure_conductivity_W_per_m_K": 0.58, "conductivity_in_100_nm_grains_W_per_m_K": 0.53, "conductivity_by_axis_within_one_100_nm_grain_W_per_m_K": {"a": 0.45, "b": 0.71, "c": 0.43}, "frequency_below_which_heat_is_carried_in_100_nm_grains_cm-1": {"50%": 38, "90%": 90}, "percent_of_heat_by_the_lowest_three_branches_in_100_nm_grains": 40, "lattice_thermal_diffusivity_mm2_per_s": 0.5, "isochoric_heat_capacity_MJ_per_m3_K": 1.16, "heat_carriers": {"median_free_path_nm": 6.2, "median_speed_km_per_s": 1.7, "median_lifetime_ps": 3.6, "percent_of_heat_capacity_that_carries_half_the_heat": 1.3}, "frequency_below_which_heat_is_carried_cm-1": {"50%": 33, "90%": 87}, "percent_of_heat_by_frequency_cm-1": {"0 to 20": 25, "20 to 40": 32, "40 to 60": 22, "60 to 80": 8, "80 to 100": 6, "100 to 120": 2, "over 120": 4}, "percent_of_heat_by_branch": {"1": 15, "2": 15, "3": 14, "4": 5, "5": 12, "6": 3, "7 to 72": 35}, "modes_that_carry_the_most_heat": [{"branch": 3, "at": "q = (0, 1/13, 0)", "equivalent_wavevectors": 2, "frequency_cm-1": 19, "speed_km_per_s": 3.5, "lifetime_ps": 20, "percent_of_heat": 4.0}, {"branch": 5, "at": "q = (1/7, 1/13, 1/3)", "equivalent_wavevectors": 8, "frequency_cm-1": 33, "speed_km_per_s": 3.2, "lifetime_ps": 5.1, "percent_of_heat": 2.9}, {"branch": 5, "at": "q = (0, 1/13, 1/3)", "equivalent_wavevectors": 4, "frequency_cm-1": 28, "speed_km_per_s": 3.2, "lifetime_ps": 7.5, "percent_of_heat": 2.5}, {"branch": 5, "at": "q = (1/7, 0, 1/3)", "equivalent_wavevectors": 4, "frequency_cm-1": 26, "speed_km_per_s": 3.1, "lifetime_ps": 7.6, "percent_of_heat": 2.2}, {"branch": 3, "at": "q = (0, 0, 1/3)", "equivalent_wavevectors": 2, "frequency_cm-1": 20, "speed_km_per_s": 3.1, "lifetime_ps": 9.1, "percent_of_heat": 1.9}, {"branch": 3, "at": "q = (1/7, 1/13, 0)", "equivalent_wavevectors": 4, "frequency_cm-1": 26, "speed_km_per_s": 3.5, "lifetime_ps": 5.5, "percent_of_heat": 1.9}, {"branch": 1, "at": "q = (0, 1/13, 0)", "equivalent_wavevectors": 2, "frequency_cm-1": 11, "speed_km_per_s": 2.0, "lifetime_ps": 23, "percent_of_heat": 1.6}, {"branch": 2, "at": "q = (0, 0, 1/3)", "equivalent_wavevectors": 2, "frequency_cm-1": 12, "speed_km_per_s": 2.0, "lifetime_ps": 19, "percent_of_heat": 1.5}], "heat_capacity_weighted_anharmonic_linewidth_percent_of_frequency": 4.3, "that_linewidth_without_four_phonon_scattering_percent": 2.5, "cubic_forces_at_classical_thermal_displacements_percent_of_harmonic": 30, "four_phonon_percent_of_heat_carrying_phonons_scattering": 19, "tunnelling_percent_of_conductivity": 33}, "ground_state": {"method": "r²SCAN+rVV10", "program": "dft", "energy_above_hull_meV_per_atom": 31, "magnetic_order": "none"}, "notes_on_the_results": {"notes": ["The conductivity would be 22% higher without four-phonon scattering, and 1% lower in the relaxation-time approximation.", "Our own correction for the longest sound waves, which phono3py's mesh samples poorly, gives 9% of the conductivity.", "The grains' walls are taken to scatter every phonon. The conductivity in grains includes 0.19 W/(m K) of tunnelling, which was calculated again with the walls' scattering added to the modes' widths. The values by axis within one grain include tunnelling.", "Tunnelling isn't calculated again for the mean values without four-phonon scattering and with one isotope of each element, but is held at 0.19 W/(m K).", "By the fitted force constants, the lowest optical mode at Γ is 28 cm⁻¹, moving the atoms mostly along a, with 50% of its kinetic energy on Te (40% on Te2) and 43% on Ba; and the lowest mode of the waves that double the cell, at q = (0, 0, 1/2), is 17 cm⁻¹, moving the atoms mostly along a, with 59% of its kinetic energy on Te (24% on Te2 and 18% on Te1), 25% on Ba and 13% on Sr. Under 40 cm⁻¹ the fit can be off by tens of cm⁻¹, and can hide a weak instability. A mode can be low because its atoms are heavy, so these shares needn't show which atom is held most loosely.", "At 600 K its phonons are strongly damped. Heat then also shifts their frequencies, which is left out, and can change the value by a third or more.", "A separate calculation of its harmonic spectrum, by frozen waves, found no imaginary mode at its own wavevectors.", "The remaining notes are on the crystal's structure and ground state.", "The ground state's band edges weren't searched for again with spin–orbit coupling, so its gap with that may be too wide."]}, "run_times": {"this_property": ["Drawing of randomly displaced supercells: 2 s on 4 vCPUs (Intel Xeon).", "r²SCAN+rVV10 single point, 62 runs: from 13 s (96 atoms, 2 k-points) to 2.5 min (120 atoms, 2 k-points) on 16 vCPUs, summing to 38 min.", "r²SCAN DFPT permittivity and Born charges with their ground state (24 atoms, 16 k-points, further k-points of its own for the field's response): 65 s on 16 vCPUs (AMD EPYC).", "phono3py and FourPhonon, phonon Boltzmann transport with three-phonon scattering and randomly sampled four-phonon processes, after a fit of force constants to given forces (24 atoms, 273 three-phonon q-points): 5.6 min on 16 vCPUs (AMD EPYC).", "Together these used 12 vCPU-hours."]}}